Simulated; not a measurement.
{"formula": "Sr3CoNbO7", "space_group": "Aea2", "property": "refractive index and optical absorption", "method": {"name": "r²SCAN+U by independent particles, moved to HSE06's gap, without excitons, local fields, phonons or spin–orbit coupling", "program": "dft", "known_error": "We have no test on magnets, and in our tests on 54 other crystals with direct gaps over 1.2 eV, it missed the refractive index measured below the gap by 3% on average."}, "notes": ["In a magnet one shift for all transitions is crude, and those within an ion's own shell, which colour many such crystals, are missing.", "The onsets share the error of HSE06's gap. In our tests on 44 magnetic insulators of 3d metals, HSE06 missed the measured gap, mostly an edge of absorption, by 0.7 eV on average, and was usually too wide.", "The remaining notes are on the crystal's structure and ground state.", "In our tests on oxides, the gap in r²SCAN with a U missed measured ones by 0.5 eV on average, and was about as often too wide as too narrow.", "r²SCAN+U can choose the wrong magnetic order, or give one to a crystal that really has none."], "caution": "The crystal's structure or ground state is in some doubt; see the notes after the results.", "values": {"refractive_index_at_long_wavelengths": 2.13, "electronic_permittivity": 4.55, "refractive_index_at_589_nm": 2.24, "refractive_index_at_589_nm_by_polarisation": {"along a": 2.27, "along b": 2.27, "along c": 2.17}, "birefringence_at_long_wavelengths": 0.049, "birefringence_at_589_nm": 0.098, "abbe_number": null, "onset_of_direct_absorption_at_1_per_μm_eV": 2.67, "onset_above_band_gap_eV": 0.91, "onset_of_direct_absorption_at_10_per_μm_eV": 3.44, "direct_absorption_at_589_nm_per_μm": 0, "efficiency_of_an_ideal_solar_cell_0.5_μm_thick_by_direct_absorption_percent": 5.1}, "structure": {"cell": {"a": 5.495, "b": 5.494, "c": 21.449}, "sites": [["Sr", "4a", 0, 0, 0], ["Sr", "4a", 0, 0, 0.1644], ["Sr", "4a", 0, 0, 0.3742], ["Co", "4a", 0, 0, 0.5765], ["Nb", "4a", 0, 0, 0.7762], ["O", "4a", 0, 0, 0.4833], ["O", "4a", 0, 0, 0.6882], ["O", "4a", 0, 0, 0.8724], ["O", "8b", 0.2378, 0.2399, 0.5852], ["O", "8b", 0.1956, 0.1956, 0.2791]], "relaxed_in": "r²SCAN+U (U = 2.3 eV on Co)", "starting_structure": "a calculated one from the Alexandria database"}, "ground_state": {"method": "r²SCAN+U", "program": "dft", "energy_above_hull_meV_per_atom": 32, "magnetic_order": "antiferromagnetic", "kind_of_order_is_decided_in_this_method": false}, "notes_on_the_results": {"notes": ["Every transition is moved up by 0.94 eV, which makes the least direct gap 2.41 eV, as in HSE06. The band gap in HSE06 is 1.76 eV, and without phonons nothing is absorbed between the two.", "The transition across r²SCAN+U's least direct gap, at Γ, is forbidden or nearly so: its Kane energy 2|p|²/m is under 0.01 eV. The first transition at that point whose mean Kane energy is 1 eV or more lies 1.78 eV higher.", "Some polarisation reaches 1 per μm at 2.66 eV, and at 3.41 eV all of them do, a spread of 0.75 eV. By axis, it is first reached at 2.66 eV along a, 2.66 eV along b and 3.41 eV along c. In between, the strongest absorption falls back to 1.2 per μm, at 3.26 eV.", "Up to 9 eV, the mean ε₂, smoothed by 0.1 eV, has peaks of 0.40 at 2.8 eV, 2.7 at 3.7 eV, 3.0 at 4.6 eV and 4.7 at 6.1 eV.", "The mean index rises by 0.1184 from 656 to 486 nm, for an Abbe number of 10.5, which doesn't count, since the crystal absorbs at or near those wavelengths.", "Sunlight (AM1.5G) offers 20.8 mA/cm² above the band gap of 1.76 eV, of which a film 500 nm thick on a mirror, with no reflection at its front, absorbs 3.9 by direct transitions. With only the radiative loss of a perfect absorber with that gap, a film's efficiency would be 5.1%. With so indirect a gap a real film also absorbs with a phonon's help, as silicon does, and could be far more efficient.", "The remaining notes are on the crystal's structure and ground state.", "The crystal's relaxation moved far from the starting structure.", "An estimate puts this formula's other structure higher. It rests on a stored DFT result in the DFT code's r²SCAN+U."]}, "run_times": {"this_property": ["HSE06 single point with band energies (24 atoms, 36 k-points, bands at 3 k-points, spin-polarised): 2.2 min on 16 vCPUs (Intel Xeon).", "r²SCAN+U single point with independent-particle optics (24 atoms, 189 k-points, 223 bands, k·p interpolation between the k-points, spin-polarised): 2.3 min on 16 vCPUs (AMD EPYC).", "r²SCAN+U single point with independent-particle optics (24 atoms, 189 k-points, 1 k-point for the optics, 81 empty bands, spin-polarised): 90 s on 16 vCPUs (AMD EPYC).", "Together these used 97 vCPU-minutes."]}}